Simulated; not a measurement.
{"formula": "CePtSi", "space_group": "I4_1md", "property": "magnetic ordering temperature, exchange couplings and magnons", "method": {"name": "r²SCAN linear response, with a classical Monte Carlo", "program": "The DFT code and UppASD 6.0.2"}, "notes": ["The spins are turned slightly, with all the electrons free to relax, and the energy is mapped on E = −Σ J e·e over pairs of unit vectors, so a positive J favours parallel spins.", "The response is on a k-mesh of 175 points, with 252 empty bands and a smearing of 0.1 eV.", "The Curie–Weiss temperature is much rougher than an ordering temperature, and can have the wrong sign where couplings compete.", "The remaining notes are on the crystal's structure and ground state.", "r²SCAN leaves the 4f electron of trivalent Ce at the Fermi level, which can make an insulator a metal. A partly filled 4f shell has several states in r²SCAN, and a calculation can end in one that is up to 0.1 eV per atom above the lowest.", "r²SCAN can give a metal moments that are too large, or that the real one lacks, and can choose the wrong order."], "caution": "Some of these results are doubtful; see the notes after them.", "values": {"neel_temperature_K": null}, "structure": {"cell": {"a": 4.195, "c": 14.569}, "sites": [["Ce", "4a", 0, 0, 0], ["Pt", "4a", 0, 0, 0.4127], ["Si", "4a", 0, 0, 0.5799]], "relaxed_in": "r²SCAN", "starting_structure": "a calculated one from the Materials Project"}, "measured": ["Measurements find no magnetic order, down to 0.07 K, from resistivity, susceptibility and heat capacity, on a polycrystal (Lee and Shelton, Physical Review B, 1987)."], "ground_state": {"method": "r²SCAN", "program": "dft", "energy_above_hull_meV_per_atom": 0, "magnetic_order": "antiferromagnetic", "kind_of_order_is_decided_in_this_method": false}, "notes_on_the_results": {"notes": ["Because of the f moments of Ce, none of the figures below is given as a value.", "In this calculation it is a metal. Its spins are Ce 0.94 μB, with what they induce around them. Spin–orbit coupling is left out, and the functional describes the f moments of Ce badly, so what follows may be far from the truth.", "The chief couplings in meV, each with the first atom's number of such neighbours and how their spins lie: Ce–Ce −0.74 to +0.29 (8 at 4.20 Å, half opposed), +1.03 (2 at 5.94 Å, parallel), +0.25 (10 at 5.94 Å, 80% opposed), −0.21 to −0.01 (4 at 7.27 Å, half opposed), −0.09 to +0.24 (8 at 7.87 Å, half opposed), −0.24 to +0.02 (12 at 8.39 Å, 33% opposed), −0.12 to +0.10 (16 at 9.38 Å, half opposed). They are chosen by strength, number and nearness, and the strongest left out is Ce–Ce −0.15 (2 at 11.13 Å, opposed), +0.08 (1 at 11.13 Å, parallel), +0.03 (1 at 11.13 Å, parallel).", "All of one atom's couplings add up to: Ce +3.09 meV. In such a sum each counts as positive where it favours this order. The model fades them out between 7 and 14 Å, and each sum is of the faded ones, though the chief couplings are given whole. Pairs that the crystal's symmetry relates have different couplings in this order, which no Heisenberg model on a rigid lattice would give. The couplings are therefore averaged, and then add up to: Ce −0.42 meV. In the model, parallel spins lie 1.7 meV per spin below this order, with the structure held.", "Cooled in UppASD, the model ends in another collinear order, 1.7 meV per spin below this order. In that state the Ce–Ce pairs at 4.20 Å that are opposed in this order have a mean cosine of +1.00, and the Ce–Ce pairs at 5.94 Å that are opposed in this order have a mean cosine of +1.00. That is for the averaged couplings. With those that were calculated, a small turn lowers this order's energy markedly, so a canted state or another order may lie lower.", "In a classical Monte Carlo (UppASD) the cooled state orders at 8.5 K, against 12 K in mean field. That state isn't the collinear order that was calculated. Couplings from small turns may not hold so far from the calculated order, so they suggest only that turning some spins would lower it. Moments this small change their size as they turn, which the model leaves out, so the temperatures may be wrong by a factor of two or more. The Curie–Weiss temperature is +12 K.", "The remaining notes are on the crystal's structure and ground state.", "The magnetic order is undecided, since the lowest states are too close to rank with confidence."]}, "run_times": {"this_property": ["r²SCAN single point (24 atoms, 36 k-points, spin-polarised, light settings): 1.9 min on 16 vCPUs (AMD EPYC).", "r²SCAN single point with exchange couplings (24 atoms, 175 k-points, spin-polarised): 73 min on 32 vCPUs (AMD EPYC).", "UppASD, classical Heisenberg Monte Carlo temperature scan with the model's ground state (8 spins and 736 couplings per cell, supercells of some thousands of spins): 51 s on 16 vCPUs (AMD EPYC).", "Together these used 39 vCPU-hours."]}}